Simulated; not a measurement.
{"formula": "HoY2N3", "space_group": "P-3m1", "property": "relaxed structure and formation energy", "method": {"name": "r²SCAN", "program": "our DFT code", "known_error": "On compounds of trivalent lanthanides with 4f in the core in our tests, it missed measured volumes by 1.5% and five formation enthalpies by 0.1 eV per atom on average. Its competing phases and elements may have used any of our builds. Put on one zero, their energies agreed within 0.13 meV per atom in nine of ten, but about one magnetic run in fifty ended in another state."}, "notes": ["A learned potential took the relaxation's first steps, and DFT finished it. No distortion of lower symmetry was looked for, except any that an order of spins or orbitals brings, so the crystal may be unstable against one.", "The hull is built from a list of measured and predicted phases of these elements, in the same method. Most of those were relaxed by a learned potential and then loosely by DFT, which in a few left the potential's cell as it was.", "A label such as N1 counts that element's sites, in the structure's order.", "Our list of phases has no other structure of this formula, so none was compared.", "Ho is calculated as trivalent, with its 4f electrons held in the core, so their moment and levels are left out. Its PAW file is pslibrary's, regenerated with an added f projector that was set by agreement with VASP.", "Holding 4f in the core leaves false steps in formation energy from one lanthanide to the next. The energy above the hull mostly cancels these steps. A frozen 4f shell overstates the lanthanides' contraction. In our r²SCAN tests against measured cells, insulators' volumes were typically 2% too large with Pr or Nd and 1 to 2% too small with Dy to Tm, against 0.5% too large with Y, La or Lu."], "caution": "Some of these results are doubtful; see the notes after them.", "values": {"formation_energy_eV_per_atom": -1.986, "energy_above_hull_meV_per_atom": 1, "band_gap_eV": 0.53, "gap_is_direct": false, "least_direct_gap_eV": 0.93, "density_g_per_cm3": 7.33, "volume_Å3_per_atom": 14.54, "magnetic_order_without_4f_moments": "none", "dimensions_of_bonding": 3, "is_polar": false, "nearest_neighbours_Å": {"Ho–N": 2.43, "Y–N": 2.44}, "neighbours": {"Ho": "6 N at 2.43 Å, 6 Y at 3.45 Å and 6 Ho at 3.45 Å [HoN₆ octahedron]", "Y": "6 N (3 at 2.44 and 3 at 2.45 Å), 3 Ho at 3.45 Å and 9 Y (6 at 3.45 and 3 at 3.46 Å) [YN₆ octahedron]", "N1": "6 Y at 2.44 Å", "N2": "3 Ho at 2.43 Å and 3 Y at 2.45 Å"}, "lowest_mixture_of_other_formulas": [{"formula": "YN", "space_group": "Fm-3m", "share_of_atoms": 0.667, "formation_energy_eV_per_atom": -1.959, "structure_is_from": "the Materials Project"}, {"formula": "HoN", "space_group": "Fm-3m", "share_of_atoms": 0.333, "formation_energy_eV_per_atom": -2.043, "structure_is_from": "the Materials Project"}], "energy_above_that_mixture_meV_per_atom": 1}, "structure": {"cell": {"a": 3.451, "c": 8.454}, "sites": [["Ho", "1a", 0, 0, 0], ["Y", "2d", "1/3", "2/3", 0.3326], ["N", "1b", 0, 0, 0.5], ["N", "2d", "1/3", "2/3", 0.835]], "relaxed_in": "r²SCAN", "before_relaxation": {"source": "a calculated one from the Open Quantum Materials Database", "space_group": "P-3m1", "cell": {"a": 3.456, "c": 8.459}, "sites": [["Ho", "1a", 0, 0, 0], ["Y", "2d", "1/3", "2/3", 0.3328], ["N", "1b", 0, 0, 0.5], ["N", "2d", "1/3", "2/3", 0.8354]]}}, "notes_on_the_results": {"notes": ["With a gap as narrow as this crystal's, r²SCAN can put the wrong valley lowest, as it does in Ge.", "Through its 6 N, Ho shares edges with 6 Ho and 6 Y, and corners with 6 Y. Through its 6 N, Y shares edges with 3 Ho and 9 Y, and corners with 3 Ho and 3 Y (Y–N–Y 180°).", "The formation energy is relative to hcp Ho (taken without spin, though weak 5d moments would lower that metal by about 20 meV per atom in r²SCAN with 4f frozen), hcp Y (ferromagnetic in r²SCAN, unlike the real metal; the moments lower that metal by about 40 meV per Y atom) and N₂ molecules.", "No moments survive from a start with parallel spins.", "The band gap is indirect, from Γ to M. The least direct gap lies at M.", "At its size, the gap in r²SCAN is typically 20 to 40% too narrow, by our tests, and can be under half the real one."]}, "run_times": {"relaxation_and_ground_state": ["The learned potential PET-OMat, first guess at the structure, which DFT may not use (6 atoms): 10 s on 4 vCPUs (AMD EPYC).", "Our DFT code, r²SCAN single point, 3 runs (6 atoms): from 8 s (576 k-points) to 14 s (144 k-points, spin-polarised) on 4 vCPUs (Intel Xeon), summing to 33 s.", "Our DFT code, r²SCAN relaxation (6 atoms, 243 k-points, 8 steps): 16 s on 4 vCPUs (Intel Xeon).", "Our DFT code, r²SCAN single point with band energies, 2 runs (6 atoms, 243 k-points): 12 s (bands at 22 k-points) and 14 s (bands at 193 k-points) on 4 vCPUs (Intel Xeon).", "Together these used 5.7 vCPU-minutes."]}}